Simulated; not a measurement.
{"formula": "Rb2PtAs2", "space_group": "Cmcm", "property": "Seebeck coefficient against doping and temperature", "of": {"carriers": "holes"}, "method": {"name": "Boltzmann equation at a constant relaxation time, on r²SCAN's bands with spin–orbit coupling and without rVV10", "program": "The DFT code and BoltzTraP2 26.3.1", "known_error": "In our tests on 18 doped crystals with gaps under 1 eV in r²SCAN, it missed 76 measured coefficients by 24 μV/K in the median, and nine in ten by under 100."}, "notes": ["Each mass is that of one parabolic band with as many holes and the same conductivity or Seebeck coefficient. Those are of the holes alone, and count the undoped crystal's own among them.", "While one sign of carrier conducts, the coefficient depends on how the relaxation time changes with energy, and not on its length. The second set of values has scattering in proportion to the density of states, which in doped crystals missed measurements by more, nearly always falling short, and sometimes had the wrong sign.", "The highest power factor is sought among the dopings of 10¹⁷ to 10²¹ per cm³ that give the coefficient the carriers' own sign, and leave the Fermi level within 0.5 eV of the gap.", "Doping only moves the Fermi level in the static crystal's bands, which is crude at 10²¹ per cm³. Phonon drag and polarons are left out, and whether the crystal can be so doped or so heated isn't calculated."], "caution": "Some of these results are doubtful; see the notes after them.", "values": {"net_doping_per_cm3": [1e+18, 1e+19, 1e+20, 1e+21], "seebeck_coefficient_microvolt_per_K": {"300 K": [649, 451, 250, 38], "600 K": [167, 455, 282, 67], "900 K": [-17, 100, 278, 84]}, "seebeck_coefficient_with_scattering_by_density_of_states_microvolt_per_K": {"300 K": [685, 486, 286, 60], "600 K": [280, 494, 314, 90], "900 K": [118, 220, 311, 102]}, "seebeck_coefficient_by_axis_microvolt_per_K": {"a": {"300 K": [560, 364, 158, 46], "600 K": [-704, -752, 83, 144], "900 K": [-511, -535, -608, 272]}, "b": {"300 K": [660, 463, 267, 84], "600 K": [-596, -83, 325, 132], "900 K": [-439, -435, 29, 172]}, "c": {"300 K": [650, 451, 250, 38], "600 K": [534, 477, 282, 67], "900 K": [355, 375, 294, 84]}}, "conductivity_over_relaxation_time_1e18_per_ohm_m_s": {"300 K": [0.04, 0.39, 3.9, 34], "600 K": [0.11, 0.38, 3.6, 32], "900 K": [1.0, 1.1, 3.5, 30]}, "conductivity_over_relaxation_time_by_axis_1e18_per_ohm_m_s": {"a": {"300 K": [0.00031, 0.0031, 0.026, 0.042], "600 K": [0.096, 0.02, 0.015, 0.074], "900 K": [1.3, 0.94, 0.19, 0.16]}, "b": {"300 K": [6.3e-05, 0.00062, 0.0062, 0.084], "600 K": [0.0036, 0.0014, 0.0077, 0.11], "900 K": [0.038, 0.029, 0.015, 0.13]}, "c": {"300 K": [0.12, 1.2, 12, 100], "600 K": [0.23, 1.1, 11, 97], "900 K": [1.7, 2.2, 10, 90]}}, "undoped_seebeck_coefficient_microvolt_per_K": {"300 K": -47, "600 K": -27, "900 K": -30}, "undoped_seebeck_coefficient_with_scattering_by_density_of_states_microvolt_per_K": {"300 K": -114, "600 K": 99, "900 K": 105}, "undoped_seebeck_coefficient_by_axis_microvolt_per_K": {"a": {"300 K": -1171, "600 K": -676, "900 K": -508}, "b": {"300 K": -1090, "600 K": -593, "900 K": -438}, "c": {"300 K": 846, "600 K": 486, "900 K": 351}}, "undoped_conductivity_over_relaxation_time_1e18_per_ohm_m_s": {"300 K": 0.00016, "600 K": 0.11, "900 K": 1.0}, "undoped_conductivity_over_relaxation_time_by_axis_1e18_per_ohm_m_s": {"a": {"300 K": 0.0002, "600 K": 0.14, "900 K": 1.3}, "b": {"300 K": 1.2e-05, "600 K": 0.0049, "900 K": 0.039}, "c": {"300 K": 0.00027, "600 K": 0.18, "900 K": 1.7}}, "undoped_carriers_of_each_sign_per_cm3": {"300 K": 1900000000000000.0, "600 K": 1.4e+18, "900 K": 1.5e+19}, "fermi_level_below_the_valence_band_top_eV": {"300 K": [-0.15, -0.09, -0.02, 0.11], "600 K": [-0.29, -0.2, -0.08, 0.11], "900 K": [-0.3, -0.28, -0.15, 0.11]}, "conductivity_mass_in_electron_masses": {"300 K": [0.71, 0.71, 0.72, 0.82], "600 K": [0.77, 0.77, 0.78, 0.87], "900 K": [0.82, 0.83, 0.83, 0.94]}, "seebeck_mass_in_electron_masses": {"300 K": [3.3, 3.3, 3.2, 1.3], "600 K": [2.1, 2.1, 2.0, 1.1], "900 K": [1.6, 1.6, 1.6, 0.99]}, "highest_power_factor_over_relaxation_time_1e10_W_per_m_K2_s": {"300 K": 27, "600 K": 36, "900 K": 40}, "doping_at_that_power_factor_per_cm3": {"300 K": 2e+20, "600 K": 3e+20, "900 K": 3e+20}, "seebeck_coefficient_at_that_power_factor_microvolt_per_K": {"300 K": 185, "600 K": 189, "900 K": 187}, "gap_of_these_bands_eV": 0.6}, "structure": {"cell": {"a": 6.592, "b": 14.595, "c": 6.214}, "sites": [["Rb", "4c", 0, 0.2048, 0.25], ["Rb", "4c", 0, 0.5848, 0.25], ["Pt", "4a", 0, 0, 0], ["As", "8g", 0.1837, 0.8937, 0.25]], "relaxed_in": "r²SCAN+rVV10", "starting_structure": "a calculated one from the Materials Project"}, "ground_state": {"method": "r²SCAN+rVV10", "program": "dft", "energy_above_hull_meV_per_atom": 0, "magnetic_order": "none"}, "notes_on_the_results": {"notes": ["The undoped crystal's own electrons and holes change the coefficient by 10 μV/K or more up to 10¹⁹ per cm³ at 600 K and up to 10²⁰ at 900 K, and the second set's often at heavier doping and lower temperature too. Those values, of which some even have their sign reversed, hang on the gap, and on giving electrons and holes the same relaxation time. r²SCAN usually makes a gap too narrow.", "The bands have a gap of 0.60 eV, against a gap of 0.59 eV without spin–orbit coupling.", "Within 0.3 eV of their top, the valence bands have maxima at the zone-boundary point k = (0, 1, 0) (one valley). Here k is in the reciprocal axes of the conventional cell. Valleys with a barrier of under 15 meV between them count as one. Where two bands cross, the interpolation can make the crossing look like a valley.", "The sums count the calculated bands' states within 1.2 eV of the band edges, with BoltzTraP2's limit on the Fermi function's argument (fd._FD_XMAX) set to 60. For the second set, our script finds the mean squared velocity at each energy in bins of 0.005 meV, on up to eight randomly shifted k-meshes.", "BoltzTraP2 interpolated the bands from 618 k-points that symmetry leaves distinct, and misses further points near the edges by about 1 meV. As a check, the sums were repeated with those further points in the interpolation, with other random shifts. That changes the given tables of Seebeck coefficients and conductivities by 4% or less, with a coefficient's size taken as at least 86 μV/K and at most 500.", "The undoped values hang on the gap, and the coefficient above all on the assumption that electrons and holes have the same relaxation time. At 600 and 900 K the two sets disagree even in its sign, so the bands alone don't settle it. At 300 K they hold only for a perfect crystal, since a real one's defects can outnumber so few carriers.", "The values without an axis are for grains of all orientations side by side. It can conduct under 5% as well along a and along b as it does at best, so the coefficient there is of little use, and a few carriers of the other sign can set it.", "The remaining notes are on the crystal's structure and ground state.", "An estimate puts this formula's other structure higher. It rests on a stored DFT result in the DFT code's r²SCAN, shifted by a fit to the scale of the DFT code's r²SCAN+rVV10. Only the shift depends on a structure that a learned potential relaxed.", "At its size, the gap in r²SCAN+rVV10 is typically 20 to 40% too narrow, by our tests, and can be under half the real one."]}, "run_times": {"this_property": ["r²SCAN single point, 2 runs (10 atoms): 9 s (36 k-points) and 12 s (128 k-points) on 4 vCPUs (AMD EPYC).", "r²SCAN single point with band energies (10 atoms, 96 k-points, bands at 97 k-points): 9 s on 16 vCPUs (AMD EPYC).", "r²SCAN single point with band energies, 3 runs (10 atoms, 96 k-points): from 12 s (bands at 10 k-points) to 21 s (bands at 52 k-points) on 4 vCPUs (AMD EPYC), summing to 53 s.", "r²SCAN+SOC single point with band energies, 4 runs (10 atoms, 64 k-points): from 19 s (bands at 32 k-points) to 78 s (bands at 256 k-points) on 16 vCPUs, summing to 3.1 min.", "BoltzTraP2, band interpolation and Boltzmann transport, 2 runs (10 atoms, 8 bands): 18 s (618 irreducible k-points) and 19 s (658 irreducible k-points) on 4 vCPUs (AMD EPYC).", "BoltzTraP2, band interpolation and search for valleys (10 atoms, 8 bands, 618 irreducible k-points): 11 s on 4 vCPUs (AMD EPYC).", "Together these used 60 vCPU-minutes."]}}